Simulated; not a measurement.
{"formula": "SrFeBP2O8(OH)2", "space_group": "C2/c", "property": "effective masses", "method": {"name": "r²SCAN+U without spin–orbit coupling or phonons, as the bare bands' conductivity masses, averaged over each edge's carriers at 300 K", "program": "The DFT code and BoltzTraP2 26.3.1"}, "notes": ["A carrier's mass is the harmonic mean over directions.", "The distance to the next band is the least at one k-point, among the states within 0.1 eV of the edge.", "The moments are held in their order, which a real crystal may have lost at 300 K. Another order, even of nearly the same energy, can halve or double a heavy mass.", "Values are capped at 50 mₑ. A heavier mass is only rough, and the interpolation's noise can make it far too light.", "These masses can depend strongly on the U, and with the same U two codes differed by a quarter in one of our tests. Real carriers in such a crystal may hop as small polarons, which are left out.", "Coordinates of k are in the reciprocal axes of the conventional cell.", "The remaining notes are on the crystal's structure and ground state.", "In our tests on oxides, the gap in r²SCAN with a U missed measured ones by 0.5 eV on average, and was about as often too wide as too narrow.", "r²SCAN+U can choose the wrong magnetic order, or give one to a crystal that really has none."], "caution": "Some of these results are doubtful; see the notes after them.", "values": {"electron_mass_mₑ": "over 50", "electron_masses_by_direction_mₑ": {"along a": "over 50", "along b": "over 50", "normal to the ab plane": "over 50"}, "electron_density_of_states_mass_mₑ": 34, "effective_density_of_conduction_states_at_300_K_per_cm3": 5e+21, "conduction_bottom_at": "zone-boundary point k = (0, 0, 0.5)", "distance_to_the_next_conduction_band_of_its_spin_eV": 0.04, "hole_mass_mₑ": 6.6, "hole_masses_by_direction_mₑ": {"at 7° from [10−1]": 4.5, "along [101]": 7.9, "along b": 10}, "hole_density_of_states_mass_mₑ": 8.5, "effective_density_of_valence_states_at_300_K_per_cm3": 6.2e+20, "valence_top_at": "near k = (0.71, 0.26, −0.58)", "distance_to_the_next_valence_band_of_its_spin_eV": 0.0}, "structure": {"cell": {"a": 10.43, "b": 8.331, "c": 9.336, "beta": 117.18}, "sites": [["Sr", "4e", 0, 0.1505, 0.25], ["Fe", "4c", 0.25, 0.25, 0], ["H", "8f", 0.0208, 0.305, 0.5911], ["B", "4e", 0, 0.5363, 0.25], ["P", "8f", 0.2187, 0.0641, 0.6787], ["O", "8f", 0.0552, 0.3648, 0.8953], ["O", "8f", 0.1136, 0.4246, 0.2582], ["O", "8f", 0.1431, 0.1911, 0.5538], ["O", "8f", 0.1744, 0.1093, 0.1164], ["O", "8f", 0.1848, 0.083, 0.8221]], "relaxed_in": "r²SCAN+U (U = 2.5 eV on Fe)", "starting_structure": "a calculated one from the Materials Project"}, "ground_state": {"method": "r²SCAN+U", "program": "dft", "energy_above_hull_meV_per_atom": 0, "magnetic_order": "antiferromagnetic"}, "notes_on_the_results": {"notes": ["The conduction band comes within 0.02 eV of its bottom at a point near k = (0.71, 0.26, −0.59) too.", "Electrons, whose edge lies at the zone-boundary point k = (0, 0, 0.5): 870 mₑ along a, 960 along b and 12000 normal to the ab plane, with a harmonic mean of 1300. Their band comes within 0.02 eV of that edge at a point near k = (0.71, 0.26, −0.59), where the gap counts as direct. Their density-of-states mass, with all bands and valleys, is 34.0 mₑ. At the edge's own wavevector, the next band of its spin lies 0.07 eV higher. Among the states within 0.1 eV of the edge, that vertical distance falls to about 0.04 eV.", "The valence band comes within 0.02 eV of its top at a point near k = (0.71, 0.26, −0.59) too.", "The remaining notes are on the crystal's structure and ground state.", "The crystal's relaxation began in space group P-1 with 34 atoms in the primitive cell, and ended within 0.03 Å of the higher symmetry of space group C2/c."], "on_the_method": {"known_error": "We have no test on magnets or on bands as narrow as its electrons' and holes', whose masses depend strongly on the functional and the U, and whose real carriers often hop as small polarons."}}, "run_times": {"this_property": ["r²SCAN+U single point with band energies, 6 runs (34 atoms, 120 k-points, spin-polarised): from 35 s (bands at 1 k-point) to 1.9 min (bands at 320 k-points) on 16 vCPUs (AMD EPYC), summing to 9.4 min.", "BoltzTraP2, band interpolation and Boltzmann transport (34 atoms, 20 bands, 450 irreducible k-points): 8 s on 4 vCPUs (Intel Xeon).", "Together these used 2.5 vCPU-hours."]}}